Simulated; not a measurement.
{"formula": "CuFe2H2As2O10", "space_group": "P-1", "property": "electric field gradients and quadrupole couplings", "method": {"name": "r²SCAN+U (U = 3 eV on Cu and 2.5 eV on Fe)", "program": "dft", "known_error": "In our tests on 74 crystals, none a known magnet or with a U, 83 quadrupole couplings lay typically 10% from the measured ones, but small ones can be far off, and in four salts with nearly degenerate d orbitals Fe's Mössbauer splittings were mostly 1.6 to 3 times too large."}, "notes": ["The gradients are for atoms at rest. Vzz is the tensor's principal value of largest size. A coupling is the size of eQVzz/h, for the isotope's tabulated quadrupole moment Q (Stone, IAEA, INDC(NDS)-0833, 2021). A site's number counts its element's sites in the structure's order.", "The gradients are those of the magnetic state, whose order, uneven filling of the orbitals or slight distortion can give a site a gradient or an asymmetry that the structure's symmetry forbids. Where it makes a site's atoms differ, the largest is given. An NQR line leaves out the hyperfine field of that order, which would split it.", "Our tests had no ²H. Where water or a CH₃, NH₃ or NH₄ group turns, a measured coupling is an average, and can be far smaller.", "The remaining notes are on the crystal's structure and ground state.", "A crystal with this formula and space group has been made, but this one began from another, predicted structure, and needn't have the same arrangement of atoms.", "In our tests on ten oxides and oxychlorides of divalent Cu, the gap in r²SCAN with a U missed measured ones by 0.4 eV on average, and was from 1.0 too narrow to 0.4 too wide.", "r²SCAN+U can choose the wrong magnetic order, or give one to a crystal that really has none.", "Where Cu is beyond divalent, the gap and the moments can be false: r²SCAN with a U gave both to LaCuO₃, whose films are paramagnetic metals (Wang et al., arXiv:2504.07369, 2025)."], "caution": "Some of these results are doubtful; see the notes after them.", "structure": {"cell": {"a": 5.1, "b": 5.318, "c": 7.73, "alpha": 104.01, "beta": 105.86, "gamma": 101.38}, "sites": [["Cu", "1a", 0, 0, 0], ["Fe", "2i", 0.1845, 0.5988, 0.1932], ["H", "2i", 0.2392, 0.3494, 0.6295], ["As", "2i", 0.2927, 0.7916, 0.6741], ["O", "2i", 0.0287, 0.7534, 0.7661], ["O", "2i", 0.14, 0.3303, 0.9583], ["O", "2i", 0.1572, 0.7855, 0.4493], ["O", "2i", 0.4132, 0.5001, 0.6709], ["O", "2i", 0.4312, 0.9447, 0.1919]], "relaxed_in": "r²SCAN+U (U = 3 eV on Cu and 2.5 eV on Fe)", "starting_structure": "a calculated one from the Alexandria database"}, "values": {"sites": {"Cu": {"Vzz_1e21_V_per_m2": -14.5, "asymmetry": 0.47, "Vzz_axis": "at 87° to its shortest bond (to O)", "isotope": "63Cu", "quadrupole_coupling_size_MHz": 77.1, "highest_NQR_line_MHz": 39.9}, "Fe": {"Vzz_1e21_V_per_m2": 5.65, "asymmetry": 0.92}, "H": {"Vzz_1e21_V_per_m2": 3.31, "asymmetry": 0.16, "isotope": "2H", "quadrupole_coupling_size_MHz": 0.229, "highest_NQR_line_MHz": 0.181}, "As": {"Vzz_1e21_V_per_m2": 10.7, "asymmetry": 0.22, "isotope": "75As", "quadrupole_coupling_size_MHz": 80.4, "highest_NQR_line_MHz": 40.5}, "O1": {"Vzz_1e21_V_per_m2": 13.6, "asymmetry": 0.42, "isotope": "17O", "quadrupole_coupling_size_MHz": 8.43, "highest_NQR_line_MHz": 2.45}, "O2": {"Vzz_1e21_V_per_m2": -3.37, "asymmetry": 0.88, "isotope": "17O", "quadrupole_coupling_size_MHz": 2.09, "highest_NQR_line_MHz": 0.564}, "O3": {"Vzz_1e21_V_per_m2": 13.6, "asymmetry": 0.18, "isotope": "17O", "quadrupole_coupling_size_MHz": 8.43, "highest_NQR_line_MHz": 2.51}, "O4": {"Vzz_1e21_V_per_m2": -15.1, "asymmetry": 0.59, "isotope": "17O", "quadrupole_coupling_size_MHz": 9.34, "highest_NQR_line_MHz": 2.64}, "O5": {"Vzz_1e21_V_per_m2": 14.5, "asymmetry": 0.22, "isotope": "17O", "quadrupole_coupling_size_MHz": 8.97, "highest_NQR_line_MHz": 2.67}}}, "ground_state": {"method": "r²SCAN+U", "program": "dft", "energy_above_hull_meV_per_atom": 86, "magnetic_order": "antiferromagnetic"}, "notes_on_the_results": {"notes": ["By Löwdin's projections, Cu's d orbitals hold 9.25 electrons, and dxy + dx²−y² − (dxz + dyz)/2 − dz² is −0.63, with z along the axis of Vzz. These counts move charge from anions to cations, so they compare only between sites with like neighbours, and to about 0.03 electron. A positive imbalance makes Vzz more positive, but uneven p orbitals, which aren't counted, often outweigh it.", "Where the asymmetry is near 1, Vzz's sign and axis say little.", "The remaining notes are on the crystal's structure and ground state.", "The crystal lies 86 meV per atom above another structure of this formula, one from our own calculations in space group P-1 too but with its atoms arranged differently.", "The electrons with a U may settle in several states, and this is the lowest that a search found in this cell."]}, "run_times": {"this_property": ["r²SCAN+U single point with electric field gradients (34 atoms, 144 k-points, spin-polarised): 3.5 min on 16 vCPUs (Intel Xeon).", "r²SCAN+U single point (34 atoms, 144 k-points, spin-polarised): 3.3 min on 16 vCPUs (Intel Xeon).", "Together these used 1.8 vCPU-hours."]}}